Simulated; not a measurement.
{"material": "amorphous As₂₄Se₃₉Te₃₇", "family": "selector and phase-change alloys", "design": {"base": "Se", "second": "As", "second_percent": 24, "third": "Te", "third_percent": 37, "fourth": null, "fourth_percent": 0}, "nominal_atomic_percent": {"As": 24.0, "Se": 39.0, "Te": 37.0}, "method": "A learned potential (a NEP) cooled 6 melts of about 100 atoms (starting temperature 1200 K) at 0.7 K/ps, under 0.3 GPa, and another, PET-MAD, annealed them. r²SCAN+rVV10 then relaxed each glass's atoms and volume at 0 K. The melts were cooled under a load, which was chosen to bring six trial glasses near their measured densities. So fast a quench leaves more disorder than a real glass has, and the composition may really crystallise or unmix. VASP then calculated the cells in r²SCAN+rVV10 at one k-point, without spin. A cell counts as relaxed if no force is over 0.15 eV/Å. A learned potential proposes how the ions follow a strain or a field, and directions in which it slides are pinned. That can leave one cell's modulus a fifth too high. The moduli are Voigt's averages, an upper bound. Neighbours are counted within 0.4 Å of the sum of their covalent radii but not across four-membered rings, and their means are over the atoms. The mean bond length averages each kind of bond's median. The formation energy is from the elements' crystals and molecules, whose runs had their own cutoff and k-meshes, with no correction. The electrons' responses are plain r²SCAN's. The spectrum is of independent electrons on a finer mesh, with the empty bands raised by HSE06's shift. Tauc's line is fitted where α is 100,000 to 400,000 per cm. The index is at 1550 nm, from that spectrum alone. The index leaves out the defects' absorption, below the Tauc gap or under 0.25 eV in r²SCAN. A nearly gapless cell's index can be a fifth from the others'.", "check_against_measurements": {"summary": "Against measurements on chalcogenide films and glasses, this method's mean error, and its root-mean-square error in a change, were: density 3% low and 4% (32 cases, and 1 with no value); Young's modulus 14% low and 20% (32 cases); index 7% high and 11% (18 cases); dielectric constant κ 4% high and 24% (8 cases, and 2 with no value); Tauc gap 22% low and 29% (27 cases). Over amorphous materials of all sorts, they were 1% high and 2% for 50 bond lengths, and 1% high and 13% for 53 coordination numbers. Between like materials the Tauc gap did no better than predicting no change. There were too few cases to judge dielectric constant κ. No formation energy or thermal conductivity was compared.", "properties": {"density": {"bar": "met", "least_change_taken_as_resolved": "10%"}, "Young's modulus": {"bar": "missed, with an error in a change of 20%, against a bar of 13% and 44% for predicting no change", "least_change_taken_as_resolved": "22%"}, "refractive index": {"bar": "missed, with an error in a change of 11%, against a bar of 3.5% and 22% for predicting no change", "least_change_taken_as_resolved": "13%"}, "mean bond length": {"bar": "missed, with an error in a change of 2.7% among films, against a bar of 2% and 22% for predicting no change", "least_change_taken_as_resolved": "4%"}, "mean coordination number": {"bar": "missed, with an error in a change of 13% (15% among films), against a bar of 10% and 69% for predicting no change", "least_change_taken_as_resolved": "17%"}}, "failed": {"Tauc gap, between like materials": "an error in a change of 29%, against a bar of 9% and 24% for predicting no change"}}, "remarks": ["Tauc's line is fitted to the cells' mean r²SCAN spectrum of independent electrons, raised by that much, where α is 100,000 to 400,000 cm⁻¹."], "density_g_per_cm3": {"mean": 4.947, "standard_error": 0.028, "cells": 6}, "youngs_modulus_gpa": {"mean": 16.203, "standard_error": 0.727, "cells": 5}, "refractive_index": {"mean": 3.51, "standard_error": 0.083, "cells": 4}, "static_dielectric_constant": {"mean": 19.989, "standard_error": 1.721, "cells": 3}, "tauc_gap_ev": {"mean": 0.993, "standard_error": 0.039, "cells": 4}, "mean_coordination": {"mean": 2.32, "standard_error": 0.018, "cells": 6}, "mean_bond_length_angstrom": {"mean": 2.565, "standard_error": 0.004, "cells": 6}, "formation_energy_ev_per_atom": {"mean": 0.041, "standard_error": 0.002, "cells": 6}, "reuss_lower_bound_on_youngs_modulus_gpa": 14.432, "neighbours": {"As": {"As": {"number": 0.111, "median_distance_angstrom": 2.514}, "Se": {"number": 2.312, "median_distance_angstrom": 2.429}, "Te": {"number": 0.597, "median_distance_angstrom": 2.667}}, "Se": {"As": {"number": 1.423, "median_distance_angstrom": 2.429}, "Se": {"number": 0.085, "median_distance_angstrom": 2.35}, "Te": {"number": 0.487, "median_distance_angstrom": 2.589}}, "Te": {"As": {"number": 0.387, "median_distance_angstrom": 2.667}, "Se": {"number": 0.514, "median_distance_angstrom": 2.589}, "Te": {"number": 1.306, "median_distance_angstrom": 2.815}}}, "spectrum": {"note": "Near and below the gap it includes the defect states that so fast a quench leaves.", "photon_energy_ev": [0.5, 1.0, 1.5, 2.0, 2.5, 3.0, 3.5, 4.0], "epsilon_2": [0.005, 0.467, 4.147, 9.087, 12.162, 12.889, 12.186, 10.919]}, "notes_on_the_results": {"remarks": ["Cell 1 gave no response to a field. Its Born charges missed their sum rule by over 0.1 e an atom, as a stalled run's can, and it is left out.", "Cell 2 gave no elastic constants. They came out unstable, which this method's noise can cause.", "HSE06's highest filled and lowest empty levels at Γ, which may be a defect's, lie 1.29, 0.77, 1.29, 0.86 eV apart in the cells. It puts the six levels on each side of the gap 0.41 eV further apart, on average, than r²SCAN does.", "The cells' own indices are 3.349, 3.672, 3.380, 3.627, and those cells' mean density is 4.955 g/cm³."]}, "run_times": ["melt and quench on a learned NEP in LAMMPS, and an anneal on PET-MAD-S 1.6, 6 runs (100 atoms): 795 to 1,303 s each on 4 vCPUs (AMD EPYC).", "r²SCAN+rVV10 relaxation in VASP, 6 runs (100 atoms): 1,507 to 2,677 s each on 16 vCPUs (AMD EPYC, Intel Xeon).", "r²SCAN response to a field in VASP, 4 runs (100 atoms): 2,767 to 6,241 s each on 16 vCPUs (AMD EPYC, Intel Xeon).", "r²SCAN+rVV10 elastic constants in VASP, 5 runs (100 atoms): 811 to 1,173 s each on 16 vCPUs (AMD EPYC).", "HSE06 levels in VASP, 4 runs (100 atoms): 128 to 252 s each on 16 vCPUs (AMD EPYC).", "r²SCAN optical spectrum in VASP, 4 runs (100 atoms): 564 to 1,049 s each on 16 vCPUs (AMD EPYC).", "r²SCAN+rVV10 force constants in VASP, 3 runs (100 atoms): 536 to 718 s each on 16 vCPUs (AMD EPYC, Intel Xeon).", "r²SCAN+rVV10 elastic constants in VASP, with no result: 1,368 s on 16 vCPUs (AMD EPYC)."]}